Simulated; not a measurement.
{"formula": "NbIr3", "space_group": "Pm-3m", "property": "surface energy and work function", "of": {"face": "(1 1 1)", "termination": "NbIr3, with NbIr3 at 2.25 Å beneath it as cut"}, "method": {"name": "r²SCAN on a slab", "program": "dft", "known_error": "In our r²SCAN tests, work functions were 0.2 eV too low on average and up to 0.7 (37 faces of 16 crystals), and five elements' mean surface energies within 21% of measurement; compounds' are untested."}, "notes": ["The surface stress is rough: in our test on one face of a metal, it went from 0.8 to 1.9 N/m with the mesh and the thickness.", "The cut breaks 22.8 Ir–Ir (2.76 Å) and 22.8 Nb–Ir (2.76 Å) bonds per nm², for the two new faces together.", "The slab is bare and stoichiometric. A learned potential (PET-OMat) chose its cut and starting positions, from which r²SCAN relaxed it. A reconstruction may have been missed, and no other thickness was tried.", "The values leave out spin–orbit coupling.", "The remaining notes are on the crystal's structure and ground state.", "A real form can lie above another if it is made at high pressure or temperature. DFT can also misrank two forms, as r²SCAN puts rutile above anatase, and hcp Co above bcc."], "caution": "The crystal's structure or ground state is in some doubt; see the notes after the results.", "values": {"surface_energy_J_per_m2": 2.81, "work_function_eV": 5.26, "tensile_surface_stress_averaged_over_directions_N_per_m": 3.2, "outer_atoms_move_out_from_slab_middle_A": {"Nb": -0.07, "Ir": -0.07}}, "structure": {"cell": {"a": 3.899}, "sites": [["Nb", "1a", 0, 0, 0], ["Ir", "3c", 0, 0.5, 0.5]], "relaxed_in": "r²SCAN", "starting_structure": "a measured one from the Crystallography Open Database", "slab": {"atoms": 28, "thickness_A": 15.8, "surface_cell": {"a": 5.51, "b": 5.51, "gamma": 60.0}}}, "ground_state": {"method": "r²SCAN", "program": "dft", "energy_above_hull_meV_per_atom": 9, "magnetic_order": "none"}, "notes_on_the_results": {"notes": ["The remaining notes are on the crystal's structure and ground state.", "The crystal lies 9 meV per atom above another structure of this formula, one built by analogy with a form of NbRh₃, in space group P6_3/mmc."]}, "run_times": {"this_property": ["The learned potential PET-OMat, screening and relaxations of candidate slabs, 3 runs (at most 112 atoms): from 18 s (1 face) to 47 s (8 faces) on 16 vCPUs (Intel Xeon), summing to 88 s.", "r²SCAN relaxation in a fixed cell, 5 runs (cell with vacuum): from 39 s (28 atoms, 49 k-points, 3 steps) to 9.3 min (48 atoms, 35 k-points, 5 steps) on 16 vCPUs (AMD EPYC), summing to 16 min.", "r²SCAN single point, 4 runs (cell with vacuum): from 14 s (28 atoms, 100 k-points) to 2.8 min (24 atoms, 140 k-points) on 16 vCPUs (AMD EPYC), summing to 6.2 min.", "r²SCAN single point, 6 runs: from 20 s (4 atoms, 3,332 k-points) to 2.1 min (16 atoms, 196 k-points, cell with vacuum) on 4 vCPUs, summing to 5.9 min.", "Together these used 6.7 vCPU-hours.", "These runs were for 5 cuts of its faces together."]}}